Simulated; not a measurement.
{"material": "Mg₂Cu on AlGaN₂(0001)", "family": "contacts to nitride semiconductors", "design": {"semiconductor": "AlGaN2", "face": "(0001)", "contact": "Mg2Cu"}, "name": "Mg₂Cu on AlGaN₂(0001)", "semiconductor": "AlGaN2", "semiconductor_face": "(0001)", "contact": "Mg2Cu", "contact_structure": "relaxed from COD 1525235", "contact_space_group": "Fddd", "spin": "none, so any magnetic order is left out", "terminating_element": null, "segregated_element": null, "method": "Periodic cells of alternating semiconductor and contact, each with two interfaces and its own orientation of the contact, which takes the strain. The learned potential PET-MAD chose each cell's endings and arrangement. Our DFT code then relaxed all but the semiconductor's middle in r²SCAN (PAW, 480 eV). A barrier joins r²SCAN's Fermi level to the bulk's HSE06 band edges through the electrostatic potential in that middle, with spin–orbit coupling in the valence edge. It is the named face's, and the interface energy is the mean of that face's and the opposite one's. The interface energy is against the bulk semiconductor and the strained contact, whose strain energy is the learned potential's, at the chemical potentials given, which are in the middle of any range that is left free, and against the pure element for any added atoms. That with no reservoir has each cell at the potentials that favour it least, of those that the two crystals allow with the difference between the two mixed elements held as given. A relaxation has settled once its forces are under 0.12 eV/Å and the next step promises under 0.03 eV, or once they are under 0.35 eV/Å and two steps have gained under 0.03 eV.", "check_against_measurements": {"summary": "This method failed its comparison with measurements on such contacts. Against published electron barriers of 13 contacts on GaN and AlN, it was 1.16 eV off (root mean square), though studies of n-type and p-type layers differ by more than that among themselves. Within one study, the difference between two contacts was 1.00 eV off, which is worse than the 0.42 eV of predicting none. AlGaN₂, BN, most compounds and interface energies are unchecked. That comparison came before the search was made to favour stoichiometric faces, and a rerun of most of its cases was still worse than predicting none. The calculated gaps of GaN and AlN are 3.15 and 5.61 eV, against a measured 3.43 (Liu et al., MRS Proceedings) and 6.02 (Physical Review B 82, 075208, 2010). So these values are this method's, and aren't known to be a real contact's.", "properties": {}}, "notes": ["across this face the ordered alloy is a stack of pure planes, and each face is tried with only three of its four endings, so which parent compound's layer the contact meets, and a surplus of up to a plane, needn't be a preference", "on this polar face the barrier is rough, as the potential's slope in the semiconductor's middle is followed in a straight line to the face", "every interface is clean and at 0 K; the search lets the outer 3 to 4 Å of each crystal mix, which for a reactive metal can take up most or all of the contact, as that may be only 11 Å thick", "the search is short and can miss the lowest arrangement, and the barriers have no image lowering or band bending", "the k-mesh is shifted to leave out the zone's centre, so states at a band's very edge aren't sampled; a negative barrier means that the Fermi level lies in the band, and its size is rough", "VASP supplied the band edges' small steps from the k-mesh to the true extrema, and the spin–orbit shift", "the two mixed elements' chemical potentials differ as the energies of formation of AlN and GaN do, or as nearly as the contact allows", "in choosing the cells, any more or less N than a stoichiometric face has was priced at whichever end of the semiconductor's range of chemical potentials favours it least", "AlGaN₂ is an ordered crystal, which stands for the alloy with equal parts", "the search could add or remove outer atoms, so the element that meets the contact needn't be the one that usually ends this face"], "caution": "Some of these results are doubtful; see the notes after them.", "electron_barrier_eV": 1.4, "hole_barrier_eV": 2.78, "hse06_band_gap_eV": 4.18, "interface_energy_J_per_m2": 0.21, "interface_energy_with_no_reservoir_J_per_m2": 0.9, "values_are": "means over the cells", "cells_without_a_result": 0, "barrier_standard_error_eV": 0.27, "barrier_standard_error_is": "from the 0.27 eV by which such a contact's cells usually scatter", "chemical_potentials_against_the_elements_eV": {"Al": -2.6, "Ga": -0.65, "N": -0.65, "Mg": -0.07, "Cu": -0.15}, "cells": [{"contact_face": "(001)", "contact_strains_percent": [5.4, 4.2], "area_angstrom2": 25.7, "formula": "Al11Cu8Ga12Mg20N26", "electron_barrier_eV": 1.4, "hole_barrier_eV": 2.78, "interface_energy_J_per_m2": 0.21, "rough_electron_barrier_at_the_opposite_face_eV": 0.99, "k_mesh": [6, 6, 1], "largest_force_eV_per_angstrom": 0.079, "relaxation_settled": true, "thickest_mixed_layer_angstrom": 3.6, "contact_atoms": 28, "contact_atoms_over_3.6_angstrom_from_the_semiconductors": 17, "structure_from_the_learned_potential": {"lattice_angstrom": [[0.0, 5.448, 0.0], [-4.718, -2.724, 0.0], [0.266, 2.585, 40.189]], "species": ["Mg", "Cu", "Cu", "Mg", "Mg", "Mg", "N", "N", "N", "Ga", "Ga", "Ga", "N", "N", "N", "Al", "Al", "Al", "N", "N", "N", "Ga", "Ga", "Ga", "N", "N", "N", "Al", "Al", "Al", "N", "N", "N", "Ga", "Ga", "Ga", "N", "N", "N", "Al", "Al", "Al", "N", "N", "N", "Ga", "Ga", "Ga", "Mg", "Al", "N", "N", "N", "Al", "Mg", "Mg", "N", "Mg", "N", "Mg", "Cu", "Cu", "Mg", "Mg", "Mg", "Mg", "Cu", "Cu", "Mg", "Mg", "Mg", "Mg", "Cu", "Cu", "Mg", "Mg", "Mg"], "cartesian_positions_angstrom": [[-2.356, -0.451, -14.85], [-0.004, 0.922, -14.209], [-2.375, 2.273, -14.191], [0.002, 3.628, -13.464], [-3.176, 3.606, -11.988], [-1.56, 0.945, -11.988], [-3.092, -0.033, -10.648], [-0.002, 0.06, -10.606], [-1.626, 2.692, -10.609], [-1.525, 4.511, -9.85], [-4.715, -0.847, -9.841], [-3.197, 1.781, -9.842], [-1.566, 4.536, -7.911], [0.003, 1.827, -7.907], [-3.154, 1.807, -7.907], [-1.576, 2.723, -7.312], [-0.001, 5.451, -7.312], [-3.141, -0.003, -7.305], [-3.144, -0.0, -5.432], [-0.001, 0.003, -5.437], [-1.576, 2.724, -5.436], [-4.719, -0.906, -4.752], [-1.572, 4.54, -4.752], [-3.147, 1.817, -4.752], [-4.718, -0.908, -2.798], [-1.573, 4.54, -2.798], [-3.145, 1.816, -2.798], [-3.145, 0.0, -2.226], [0.0, 0.0, -2.226], [-1.573, 2.724, -2.226], [-3.145, 0.0, -0.334], [0.0, 0.0, -0.334], [-1.573, 2.724, -0.334], [-4.718, -0.908, 0.334], [-1.573, 4.54, 0.334], [-3.145, 1.816, 0.334], [-4.718, -0.908, 2.3], [-1.573, 4.54, 2.3], [-3.145, 1.816, 2.3], [-3.145, 0.0, 2.872], [0.0, 0.0, 2.872], [-1.573, 2.724, 2.872], [-3.154, -0.005, 4.854], [-0.004, 0.018, 4.746], [-1.564, 2.714, 4.761], [-4.756, -0.937, 5.459], [-1.522, 4.521, 5.398], [-3.162, 1.869, 5.401], [-3.106, 0.016, 7.46], [-1.632, 2.752, 7.862], [-0.103, 1.754, 7.545], [-3.173, 1.96, 7.353], [-1.436, 4.478, 7.347], [-4.723, -2.792, 8.076], [-4.695, -0.739, 9.81], [-2.963, 1.67, 10.457], [-4.688, -2.754, 9.976], [-1.568, -1.122, 10.566], [-3.29, -0.21, 11.236], [-4.312, -1.894, 12.087], [-1.898, 2.456, 12.822], [-4.454, 0.855, 12.654], [-2.146, -0.273, 13.258], [-0.466, 2.186, 14.967], [-3.63, 2.184, 14.861], [-2.105, -0.603, 16.388], [-4.457, -1.984, 17.096], [-2.105, 2.126, 17.125], [-4.461, 0.762, 17.786], [-1.302, 0.762, 19.322], [-2.907, 3.485, 19.325], [-4.468, 0.769, 20.873], [-2.11, -0.594, 21.519], [-4.466, -1.953, 21.567], [-2.108, 2.129, 22.223], [-0.55, 4.848, 23.758], [-3.661, -0.584, 23.761]]}, "structure_relaxed_in_r2scan": {"lattice_angstrom": [[0.0, 5.448, 0.0], [-4.718, -2.724, 0.0], [0.268, 2.58, 40.248]], "species": ["Mg", "Cu", "Cu", "Mg", "Mg", "Mg", "N", "N", "N", "Ga", "Ga", "Ga", "N", "N", "N", "Al", "Al", "Al", "N", "N", "N", "Ga", "Ga", "Ga", "N", "N", "N", "Al", "Al", "Al", "N", "N", "N", "Ga", "Ga", "Ga", "N", "N", "N", "Al", "Al", "Al", "N", "N", "N", "Ga", "Ga", "Ga", "Mg", "Al", "N", "N", "N", "Al", "Mg", "Mg", "N", "Mg", "N", "Mg", "Cu", "Cu", "Mg", "Mg", "Mg", "Mg", "Cu", "Cu", "Mg", "Mg", "Mg", "Mg", "Cu", "Cu", "Mg", "Mg", "Mg"], "cartesian_positions_angstrom": [[-2.345, -0.45, -14.901], [0.003, 0.923, -14.242], [-2.367, 2.28, -14.221], [0.012, 3.636, -13.627], [-3.174, 3.614, -12.048], [-1.558, 0.942, -12.052], [-3.085, -0.034, -10.604], [-0.0, 0.067, -10.57], [-1.632, 2.69, -10.575], [-1.524, 4.512, -9.859], [-4.716, -0.848, -9.852], [-3.196, 1.783, -9.854], [-1.566, 4.535, -7.896], [0.001, 1.829, -7.893], [-3.155, 1.806, -7.894], [-1.578, 2.723, -7.318], [-0.001, 5.452, -7.32], [-3.141, -0.004, -7.313], [-3.143, -0.002, -5.422], [-0.0, 0.002, -5.426], [-1.575, 2.722, -5.425], [-4.719, -0.908, -4.758], [-1.571, 4.538, -4.758], [-3.147, 1.815, -4.758], [-4.718, -0.908, -2.798], [-1.573, 4.54, -2.798], [-3.145, 1.816, -2.798], [-3.145, 0.0, -2.226], [0.0, 0.0, -2.226], [-1.573, 2.724, -2.226], [-3.145, 0.0, -0.334], [0.0, 0.0, -0.334], [-1.573, 2.724, -0.334], [-4.718, -0.908, 0.334], [-1.573, 4.54, 0.334], [-3.145, 1.816, 0.334], [-4.718, -0.908, 2.3], [-1.573, 4.54, 2.3], [-3.145, 1.816, 2.3], [-3.145, 0.0, 2.872], [0.0, 0.0, 2.872], [-1.573, 2.724, 2.872], [-3.158, -0.007, 4.818], [-0.006, 0.013, 4.738], [-1.566, 2.714, 4.747], [-4.753, -0.934, 5.473], [-1.537, 4.521, 5.416], [-3.159, 1.856, 5.416], [-3.112, 0.014, 7.615], [-1.632, 2.748, 7.897], [-0.114, 1.748, 7.497], [-3.174, 1.954, 7.348], [-1.449, 4.476, 7.346], [-4.727, -2.783, 8.069], [-4.786, -0.774, 9.959], [-3.027, 1.702, 10.55], [-4.71, -2.772, 9.942], [-1.566, -1.085, 10.655], [-3.317, -0.198, 11.255], [-4.256, -1.842, 12.272], [-1.867, 2.464, 12.88], [-4.433, 0.889, 12.748], [-2.099, -0.233, 13.332], [-0.416, 2.2, 15.046], [-3.587, 2.175, 14.958], [-2.061, -0.613, 16.459], [-4.42, -1.985, 17.152], [-2.059, 2.117, 17.189], [-4.412, 0.756, 17.837], [-1.261, 0.762, 19.363], [-2.871, 3.486, 19.362], [-4.437, 0.777, 20.921], [-2.08, -0.586, 21.55], [-4.429, -1.944, 21.606], [-2.076, 2.139, 22.255], [-0.526, 4.843, 23.784], [-3.638, -0.564, 23.784]]}}], "notes_on_the_results": {"notes": ["in cell 1 the two interfaces together hold much more N than the semiconductor's formula gives, as the search could add and remove atoms; a real contact with less N to draw on could have another barrier", "in its cell the two crystals have mixed, so the interface isn't abrupt: the barrier there is that of the mixed layer found, and not of the contact's own crystal and face, and the interface energy includes the heat of that reaction, as far as this thin cell and short search let it go", "the search could add or remove atoms at the chemical potentials given, as if from a reservoir, and the interface energy includes what that gained; had the two crystals been their only source, with pure elements left over or the alloy's proportions shifted, the same cells would give 0.90 J/m², or less if those elements reacted in turn"]}, "run_times": ["structure search with the learned potential PET-MAD (77 atoms): 446 s on 16 vCPUs (AMD EPYC).", "r²SCAN relaxation in our DFT code (77 atoms): 101 s on 16 vCPUs (AMD EPYC).", "r²SCAN single point in our DFT code (77 atoms): 190 s on 16 vCPUs (AMD EPYC)."]}